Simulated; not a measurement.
{"material": "amorphous SiO₂/largely crystalline HfO₂ with an oxide layer of 75% Ta and 25% Ce", "family": "dipole layers between amorphous silica and largely crystalline hafnia", "design": {"dopant": "Ce", "codopant": "Ta", "share": 75}, "added_cations_1e14_per_cm2": {"Ce": 1.81, "Ta": 5.44}, "method": "Learned potentials made this structure. NEP89 quenched the two films, and PET-MAD relaxed them, and then, with every mass set to 25 u, melted the middle of the stack at 5000 K, held it at 3200 K for 4.5 ps, cooled it to 1400 K in 9 ps and then to 100 K, and relaxed it. r²SCAN at 500 eV (PAW, Γ point, dipole correction) then relaxed it for up to 12 steps, towards 0.12 eV/Å. Atoms tagged 0 stayed where the potentials put them, and those tagged 2 moved as one body. The undoped stacks' and crystalline oxides' values were calculated beforehand in the DFT code, with the same PAW files. A threshold shift is the vacuum step of a blank, which is the same stack with a layer of HfO₂, less this stack's.", "check_against_measurements": "This method missed its check: for six elements, differences between mean shifts were 0.32 V off, where 0.25 was allowed and predicting no change gives 0.44. That supports a large change's direction, and not its size. The other quantities are unchecked. No measured shift was compared for Ce.", "limits": "There is no silicon channel, gate metal or fixed charge, and the layer was put at the interface by hand. The potentials have no explicit long-range electrostatics. PET-MAD's energies favour large dipoles more than r²SCAN's do, so it probably exaggerates differences between layers. The slab's free faces can set its gap. The melt's height is fixed by an assumed volume for each oxide, which the added thickness mostly repeats.", "note": "This is one small glass. Its step scatters from glass to glass by 0.6 to 1.2 V, depending on the layer, so only the mean of many is a prediction. A state's shares are as the DFT code divides it among the atoms, and another division would give other shares.", "zero_of_the_shifts": "The blank only adds HfO₂ to HfO₂, which should shift nothing, yet its vacuum step lies 0.26 ± 0.05 V from that of the stack with no layer, for an unknown cause. So the zero of these shifts is unsure by about that much, and those from the blank were mostly more negative than the measured ones.", "threshold_shift_of_all_cells_V": {"mean": -0.377, "standard_error": 0.063, "cells": 125, "mean_from_the_stack_with_no_layer": -0.113}, "r2SCAN": {"vacuum_step_hafnia_less_silica_eV": -1.558, "slab_gap_eV": 1.93, "highest_filled_state_shares": {"O": 0.94, "Si": 0.01, "Hf": 0.01, "Ta": 0.02, "Ce": 0.01}, "lowest_empty_state_shares": {"O": 0.03, "Si": 0.0, "Hf": 0.0, "Ta": 0.0, "Ce": 0.96}, "threshold_shift_V": 0.468, "largest_force_left_eV_per_angstrom": 0.508, "dopants": {"Ce": {"effective_coordination_number": 3.93, "oxygen_bond_angstrom": 2.145, "share_of_its_oxygens_on_Si": 0.38, "share_of_its_oxygens_on_Hf": 0.12}, "Ta": {"effective_coordination_number": 4.92, "oxygen_bond_angstrom": 1.948, "share_of_its_oxygens_on_Si": 0.19, "share_of_its_oxygens_on_Hf": 0.69}}, "Si_O_Si_bridges": 41, "oxygens_on_one_Si": 14, "O_O_bonds": 0}, "structure_from_the_learned_potentials": {"cell_angstrom": [10.5, 10.5, 30.0], "elements": "O O O Si O O Si Si O O O O O O Si O O Si Si O O O Si O O Si Si Si Si O O O Si Si O O O O O O O O O Si O Si O O O O O O Si Si Si O Si O Si O Si O O Si O Si Si O O O O O O O Hf Hf O O O Hf O O O Hf O Hf Hf O O O O Hf O Hf O O Hf O Hf O Hf O O Hf O Hf O O O O O O Hf O O O O Hf Hf Hf O O O O O Hf O Hf O O O Hf Hf Hf O O Hf O Hf O O O O O Ta Ta O Ta O Ta O Ta O O Ce O O Ce O O O O O O O O O Ta O O O", "tags": "010101000100110001111001111100000010100001110011001100111000000011110011212111122111122221111111211112222122122221112211222111121211211221221121111111111111111111111111111", "positions_angstrom": [[1.491, 1.993, 8.892], [2.155, 4.609, 10.078], [9.067, 2.102, 5.386], [6.158, 7.426, 19.366], [9.126, 8.83, 7.544], [2.871, 6.1, 12.379], [10.117, 4.784, 8.268], [3.852, 3.66, 6.555], [1.049, 8.034, 7.611], [2.446, 7.27, 10.001], [8.272, 7.332, 5.544], [5.706, 0.946, 8.113], [7.348, 2.422, 9.491], [0.475, 10.097, 8.988], [5.2, 6.271, 7.17], [8.322, 10.027, 5.349], [3.523, 3.583, 8.115], [0.576, 0.992, 9.743], [2.117, 5.989, 10.969], [0.549, 6.16, 11.441], [5.985, 0.695, 12.413], [2.605, 4.09, 5.643], [10.39, 8.672, 8.546], [3.376, 2.396, 10.549], [10.489, 8.742, 12.239], [8.726, 2.963, 10.159], [7.164, 10.301, 11.75], [9.945, 7.402, 11.469], [1.323, 4.971, 6.017], [8.034, 4.657, 5.74], [4.728, 7.453, 6.164], [4.507, 6.543, 8.617], [7.152, 0.854, 8.864], [3.943, 8.838, 6.46], [4.355, 9.188, 12.896], [4.949, 4.838, 6.465], [9.643, 4.356, 9.773], [9.481, 3.463, 7.564], [6.614, 1.457, 5.667], [8.233, 0.871, 7.645], [0.058, 4.29, 5.278], [7.234, 10.35, 10.104], [8.618, 0.17, 12.366], [3.797, 7.826, 9.286], [1.112, 4.947, 7.646], [1.286, 8.006, 5.998], [9.65, 1.663, 9.919], [4.247, 3.798, 12.536], [4.82, 10.1, 6.033], [6.773, 6.34, 7.431], [8.595, 3.242, 11.735], [9.888, 7.852, 9.872], [9.26, 3.594, 5.947], [5.319, 1.043, 6.523], [2.612, 3.177, 9.378], [5.905, 7.382, 17.754], [3.148, 2.7, 12.144], [9.29, 6.03, 7.628], [9.034, 8.709, 5.919], [0.013, 8.662, 5.27], [8.076, 6.075, 6.547], [2.578, 8.879, 5.61], [1.52, 6.485, 5.52], [8.101, 0.973, 6.022], [6.812, 8.759, 12.102], [4.632, 0.278, 13.27], [5.286, 8.153, 12.016], [8.348, 5.689, 18.608], [3.565, 8.89, 8.039], [4.25, 2.17, 6.127], [3.412, 1.25, 12.841], [4.765, 0.39, 14.862], [6.94, 5.448, 24.024], [10.28, 2.423, 16.904], [4.228, 5.685, 24.124], [4.502, 9.901, 20.47], [2.264, 3.581, 18.054], [4.838, 7.829, 20.234], [6.63, 10.24, 17.009], [4.345, 1.782, 24.163], [8.252, 0.333, 24.166], [4.213, 1.984, 17.457], [7.686, 3.927, 21.001], [9.216, 5.505, 20.42], [8.82, 4.795, 14.189], [7.01, 7.375, 23.337], [1.446, 3.641, 22.554], [5.307, 7.398, 24.556], [0.026, 3.565, 24.143], [4.83, 3.615, 14.958], [1.005, 0.682, 11.305], [1.775, 8.944, 15.773], [9.554, 0.019, 16.159], [1.414, 7.598, 19.527], [8.402, 1.351, 21.753], [5.42, 6.44, 15.105], [9.603, 9.155, 23.959], [2.418, 4.025, 20.746], [9.303, 9.129, 20.305], [6.055, 5.806, 19.679], [8.238, 2.182, 19.89], [8.069, 8.133, 24.73], [8.355, 6.258, 22.192], [9.218, 5.184, 23.717], [5.736, 2.031, 22.73], [3.387, 2.616, 19.538], [2.759, 2.191, 23.081], [4.939, 5.472, 22.309], [1.856, 0.231, 16.619], [2.374, 5.097, 23.56], [3.023, 0.074, 24.323], [8.528, 9.088, 22.248], [6.43, 3.953, 22.575], [0.291, 7.624, 15.274], [3.196, 6.487, 18.655], [0.808, 9.452, 20.197], [10.302, 6.844, 24.203], [4.218, 9.011, 23.793], [4.006, 5.614, 20.324], [4.649, 0.052, 16.824], [4.676, 3.732, 24.638], [5.536, 0.092, 24.283], [8.063, 3.372, 23.622], [6.168, 0.42, 20.683], [2.418, 6.776, 21.106], [0.359, 4.031, 17.968], [3.1, 1.014, 20.624], [9.43, 1.876, 23.5], [7.184, 2.975, 18.373], [0.251, 0.427, 24.11], [2.101, 2.662, 15.439], [4.206, 5.383, 13.692], [6.872, 0.192, 22.657], [4.228, 6.729, 16.82], [3.077, 5.406, 15.613], [2.922, 7.425, 24.019], [1.732, 0.295, 22.59], [10.209, 7.312, 20.79], [1.338, 6.902, 22.812], [5.843, 8.846, 22.39], [0.444, 1.881, 22.035], [0.049, 5.099, 22.08], [0.88, 8.871, 22.926], [3.294, 9.445, 22.058], [6.782, 4.751, 17.951], [10.075, 7.03, 16.895], [4.845, 3.684, 20.18], [0.672, 1.427, 15.62], [8.68, 0.273, 19.004], [8.4, 9.687, 17.273], [9.792, 3.458, 19.616], [3.646, 3.549, 16.286], [10.318, 5.232, 16.472], [7.467, 8.205, 19.836], [7.522, 6.388, 14.383], [0.355, 5.91, 18.914], [8.39, 7.893, 16.247], [10.16, 4.171, 12.788], [8.786, 6.705, 12.335], [4.076, 9.846, 18.567], [1.328, 7.908, 17.463], [9.561, 8.429, 18.336], [7.32, 5.046, 16.256], [3.698, 8.587, 16.085], [10.297, 1.752, 13.891], [1.635, 3.289, 12.454], [1.091, 10.172, 14.255], [10.48, 0.081, 12.746], [4.767, 8.338, 10.472], [4.839, 4.737, 17.475], [5.475, 6.655, 12.603]]}, "structure_after_r2SCAN": {"cell_angstrom": [10.5, 10.5, 30.0], "elements": "O O O Si O O Si Si O O O O O O Si O O Si Si O O O Si O O Si Si Si Si O O O Si Si O O O O O O O O O Si O Si O O O O O O Si Si Si O Si O Si O Si O O Si O Si Si O O O O O O O Hf Hf O O O Hf O O O Hf O Hf Hf O O O O Hf O Hf O O Hf O Hf O Hf O O Hf O Hf O O O O O O Hf O O O O Hf Hf Hf O O O O O Hf O Hf O O O Hf Hf Hf O O Hf O Hf O O O O O Ta Ta O Ta O Ta O Ta O O Ce O O Ce O O O O O O O O O Ta O O O", "tags": "010101000100110001111001111100000010100001110011001100111000000011110011212111122111122221111111211112222122122221112211222111121211211221221121111111111111111111111111111", "positions_angstrom": [[1.491, 1.993, 8.892], [2.181, 4.444, 10.142], [9.067, 2.102, 5.386], [7.234, 7.272, 18.735], [9.126, 8.83, 7.544], [2.918, 5.763, 12.444], [10.117, 4.784, 8.268], [3.852, 3.66, 6.555], [1.049, 8.034, 7.611], [2.559, 7.164, 10.1], [8.272, 7.332, 5.544], [5.706, 0.946, 8.113], [7.39, 2.392, 9.551], [0.395, 10.137, 8.942], [5.2, 6.271, 7.17], [8.322, 10.027, 5.349], [3.523, 3.583, 8.115], [0.587, 0.991, 9.734], [2.207, 5.846, 11.012], [0.609, 5.983, 11.385], [6.48, 0.553, 12.388], [2.605, 4.09, 5.643], [10.39, 8.672, 8.546], [3.551, 2.186, 10.322], [11.08, 8.531, 12.171], [8.729, 3.003, 10.25], [7.538, 10.097, 11.633], [10.189, 7.347, 11.459], [1.323, 4.971, 6.017], [8.034, 4.657, 5.74], [4.728, 7.453, 6.164], [4.507, 6.543, 8.617], [7.152, 0.854, 8.864], [3.943, 8.838, 6.46], [4.652, 9.108, 12.9], [4.949, 4.838, 6.465], [9.632, 4.366, 9.768], [9.481, 3.463, 7.564], [6.614, 1.457, 5.667], [8.233, 0.871, 7.645], [0.058, 4.29, 5.278], [7.464, 10.291, 10.01], [9.026, -0.193, 12.247], [3.808, 7.83, 9.281], [1.112, 4.947, 7.646], [1.286, 8.006, 5.998], [9.743, 1.741, 10.119], [4.732, 3.686, 12.032], [4.82, 10.1, 6.033], [6.773, 6.34, 7.431], [8.66, 3.342, 11.82], [9.989, 7.835, 9.888], [9.26, 3.594, 5.947], [5.319, 1.043, 6.523], [2.659, 3.086, 9.348], [6.806, 7.115, 17.176], [3.628, 2.532, 11.902], [9.29, 6.03, 7.628], [9.034, 8.709, 5.919], [0.013, 8.662, 5.27], [8.076, 6.075, 6.547], [2.578, 8.879, 5.61], [1.52, 6.485, 5.52], [8.101, 0.973, 6.022], [6.973, 8.608, 11.85], [5.091, 0.194, 13.161], [5.425, 8.125, 11.809], [9.415, 5.229, 18.204], [3.565, 8.89, 8.039], [4.25, 2.17, 6.127], [3.931, 1.123, 12.608], [5.198, 0.388, 14.736], [8.122, 5.259, 23.624], [11.062, 2.086, 16.782], [5.41, 5.496, 23.724], [5.662, 9.716, 20.122], [3.254, 3.309, 17.774], [6.057, 7.691, 19.78], [7.628, 9.877, 16.684], [5.526, 1.593, 23.763], [9.434, 0.144, 23.766], [5.215, 1.725, 17.172], [8.793, 3.711, 20.572], [10.351, 5.228, 20.004], [9.874, 4.966, 13.924], [8.191, 7.186, 22.938], [2.628, 3.452, 22.155], [6.488, 7.209, 24.157], [1.208, 3.376, 23.743], [5.482, 3.329, 14.438], [1.221, 0.608, 11.203], [2.879, 8.773, 15.23], [10.36, -0.33, 15.87], [2.531, 7.364, 19.03], [9.585, 1.158, 21.362], [6.111, 6.128, 14.62], [10.784, 8.966, 23.559], [3.687, 3.883, 20.419], [10.578, 8.919, 19.928], [7.183, 5.68, 19.204], [9.406, 1.904, 19.493], [9.25, 7.944, 24.33], [9.537, 6.069, 21.793], [10.4, 4.996, 23.318], [6.917, 1.842, 22.33], [4.526, 2.428, 19.152], [3.94, 2.002, 22.682], [6.12, 5.283, 21.909], [2.554, -0.178, 16.376], [3.556, 4.908, 23.161], [4.205, -0.115, 23.923], [9.709, 8.9, 21.849], [7.612, 3.764, 22.176], [1.347, 7.502, 14.846], [4.293, 6.242, 18.348], [2.003, 9.255, 19.838], [11.483, 6.656, 23.804], [5.399, 8.823, 23.393], [5.159, 5.434, 19.981], [5.67, -0.268, 16.556], [5.857, 3.543, 24.238], [6.718, -0.096, 23.884], [9.245, 3.183, 23.222], [7.35, 0.236, 20.271], [3.531, 6.637, 20.68], [1.373, 3.771, 17.561], [4.295, 0.857, 20.29], [10.611, 1.688, 23.1], [8.227, 2.604, 18.013], [1.432, 0.238, 23.711], [2.847, 2.328, 15.295], [4.662, 5.144, 13.33], [8.054, 0.003, 22.258], [5.008, 6.442, 16.446], [3.834, 5.068, 15.368], [4.103, 7.236, 23.619], [2.913, 0.106, 22.19], [11.317, 7.082, 20.329], [2.52, 6.713, 22.412], [7.024, 8.657, 21.99], [1.627, 1.693, 21.631], [1.216, 4.896, 21.67], [2.062, 8.682, 22.526], [4.47, 9.238, 21.668], [7.72, 4.364, 17.681], [11.28, 6.772, 16.458], [6.05, 3.555, 19.591], [1.41, 1.094, 15.458], [9.849, -0.0, 18.668], [9.368, 9.275, 17.097], [10.946, 3.219, 19.304], [4.527, 3.216, 15.936], [11.4, 4.966, 16.036], [8.595, 8.156, 18.875], [8.242, 6.221, 14.381], [1.459, 5.652, 18.477], [9.458, 7.515, 16.058], [10.671, 3.668, 12.679], [8.935, 7.009, 12.392], [5.038, 9.642, 18.28], [2.66, 7.465, 16.89], [10.976, 8.172, 17.938], [8.177, 4.698, 15.941], [4.801, 8.428, 15.769], [10.768, 1.495, 13.835], [2.182, 3.032, 12.472], [1.897, 10.08, 13.929], [10.917, -0.15, 12.686], [4.786, 8.522, 10.361], [5.782, 4.438, 17.027], [5.402, 6.578, 12.13]]}, "run_times": ["melt and quench of 2 cells with the learned potential PET-MAD, 64 runs (171 atoms): 2,213 to 5,624 s each on 4 vCPUs (AMD EPYC, Intel Xeon).", "r²SCAN relaxation, 128 runs (171 atoms): 453 to 12,162 s each on 16 vCPUs (AMD EPYC, Intel Xeon).", "HSE06 single point, 4 runs (171 atoms): 829 to 1,451 s each on 16 vCPUs (Intel Xeon)."]}